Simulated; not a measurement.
{"formula": "AuRu2O3F6", "space_group": "Cm", "property": "band gap and magnetic moments under pressure", "method": {"name": "r²SCAN, from cells of slightly less and more volume with the shape and atoms relaxed, at 0 K", "program": "dft", "known_error": "In our tests of r²SCAN on nine mostly stiff crystals without moments, the gap's dE/d ln V was on average 1.0 eV from the measured one and its dE/dP 7 meV per GPa, though a soft crystal's error per GPa can be many times that, and those tests say nothing of a magnet's slopes."}, "notes": ["The slopes leave out spin–orbit coupling, which can change them.", "The remaining notes are on the crystal's structure and ground state.", "The magnetic orders were compared without spin–orbit coupling, which is strong on Ru, and can change which is lowest.", "r²SCAN can choose the wrong magnetic order, or give one to a crystal that really has none."], "caution": "Some of these results are doubtful; see the notes after them.", "values": {"gap_slope_with_pressure_meV_per_GPa": 40.2, "gap_slope_with_log_volume_eV": -1.55, "least_direct_gap_slope_with_log_volume_eV": null, "log_moment_slope_with_log_volume": -0.16, "hydrostatic_bulk_modulus_GPa": 38.7}, "structure": {"cell": {"a": 9.005, "b": 5.48, "c": 7.48, "beta": 109.15}, "sites": [["Au", "2a", 0, 0, 0], ["Ru", "2a", 0.3281, 0, 0.6588], ["Ru", "2a", 0.5997, 0, 0.4031], ["O", "2a", 0.4209, 0, 0.473], ["O", "4b", 0.1919, 0.25, 0.5664], ["F", "2a", 0.2821, 0, 0.888], ["F", "2a", 0.7653, 0, 0.303], ["F", "4b", 0.4957, 0.2395, 0.7939], ["F", "4b", 0.4966, 0.2423, 0.205]], "relaxed_in": "r²SCAN", "starting_structure": "a calculated one from the Alexandria database"}, "ground_state": {"method": "r²SCAN", "program": "dft", "energy_above_hull_meV_per_atom": 56, "band_gap_eV": 0.49, "band_gap_with_spin_orbit_eV": 0.51, "magnetic_order": "ferrimagnetic"}, "notes_on_the_results": {"notes": ["With 2% less and more volume (steps of 0.02 in ln V), and the shape and atoms relaxed, in the same magnetic order, the pressure changes by +0.80 and −0.75 GPa, which is a bulk modulus of 38.7 GPa. Each 1% of volume changes a by 0.65%, b by 0.02% and c by 0.11%, and the angles too.", "The r²SCAN gap changes by +29 meV when squeezed and by −33 meV when stretched, so dE/d ln V is −1.55 eV and dE/dP is 40.2 meV per GPa.", "The least direct gap changes by +59 meV when squeezed and by −74 meV when stretched. Those make no single slope. The squeezed side alone gives a dE/d ln V of −2.97 eV and the stretched side −3.71, and neither counts as a result.", "The integral of the spin density's size, which is 0.38 μB per atom, changes by +0.29% when squeezed and by −0.34% when stretched, so d ln m/d ln V is −0.16. The net moment doesn't change.", "Its elastic constants didn't settle whether the structure is mechanically stable, and these results are for it with its symmetry kept.", "The remaining notes are on the crystal's structure and ground state.", "The crystal's relaxation began in space group C2/m with 12 atoms in the primitive cell, and didn't keep that symmetry.", "Without a U, the gap in r²SCAN of a compound with moments on an open d shell can be several times too narrow."]}, "run_times": {"this_property": ["r²SCAN relaxation in a fixed cell, 9 runs (12 atoms, 240 k-points, spin-polarised): from 36 s (3 steps) to 68 s (6 steps) on 16 vCPUs (AMD EPYC), summing to 7.3 min.", "r²SCAN single point with band energies, 3 runs (12 atoms, 240 k-points, spin-polarised): from 22 s (bands at 55 k-points) to 26 s (bands at 54 k-points) on 16 vCPUs (AMD EPYC), summing to 70 s.", "Together these used 2.3 vCPU-hours."]}}